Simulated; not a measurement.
{"formula": "Ag8SiS6", "space_group": "Pna2_1", "property": "relaxed structure and ground state", "method": {"name": "r²SCANh", "program": "dft", "in_general": "The crystal is relaxed with density functional theory in a plane-wave PAW code, using r²SCANh, a hybrid of r²SCAN with a tenth of exact exchange, with spin. DFT starts from a learned potential's guess (PET-MAD or PET-OMat) where that lies near the starting structure, and from the starting structure too where the guess goes far. A few collinear magnetic orders are tried wherever a moment survives, and the relaxation keeps the starting symmetry unless such an order lowers it. All this is at 0 K, for perfectly ordered crystals, without zero-point energy, spin–orbit coupling, a Hubbard U or long-range dispersion forces. Here r²SCAN relaxes each crystal first and searches its magnetic orders. r²SCANh then relaxes it again on a coarser k-mesh, and its energy is corrected to the usual mesh by the change that r²SCAN shows between the two. That leaves an error of about 2 meV per atom in an insulator, and up to 20 in a metal. Where both functionals give a crystal no moments and a gap of over 0.15 eV, and r²SCAN shows that the coarser mesh displaces its structure, that is corrected in the same way."}, "structure": {"cell": {"a": 15.09, "b": 7.47, "c": 10.581}, "sites": [["Ag", "4a", 0.0138, 0.0104, 0], ["Ag", "4a", 0.0612, 0.2297, 0.2287], ["Ag", "4a", 0.0692, 0.5662, 0.9114], ["Ag", "4a", 0.087, 0.6023, 0.5841], ["Ag", "4a", 0.1314, 0.2541, 0.7626], ["Ag", "4a", 0.2253, 0.9996, 0.9747], ["Ag", "4a", 0.2296, 0.8765, 0.5797], ["Ag", "4a", 0.2408, 0.6266, 0.7953], ["Si", "4a", 0.1235, 0.7298, 0.2419], ["S", "4a", 0.0078, 0.7269, 0.1262], ["S", "4a", 0.1135, 0.8187, 0.7591], ["S", "4a", 0.1213, 0.5, 0.3619], ["S", "4a", 0.1213, 0.2652, -0.0006], ["S", "4a", 0.1276, 0.961, 0.3621], ["S", "4a", 0.2361, 0.7269, 0.1217]], "relaxed_in": "r²SCANh", "starting_structure": "a measured one from the Crystallography Open Database", "before_relaxation": {"space_group": "Pna2_1", "cell": {"a": 15.024, "b": 7.428, "c": 10.533}, "sites": [["Ag", "4a", 0.0158, 0.0078, 0], ["Ag", "4a", 0.0637, 0.2269, 0.2363], ["Ag", "4a", 0.0714, 0.5629, 0.9174], ["Ag", "4a", 0.0784, 0.5937, 0.5898], ["Ag", "4a", 0.1269, 0.2193, 0.7771], ["Ag", "4a", 0.2237, 0.9933, 0.9751], ["Ag", "4a", 0.2279, 0.8862, 0.5801], ["Ag", "4a", 0.2399, 0.6138, 0.7905], ["Si", "4a", 0.1235, 0.7294, 0.2498], ["S", "4a", 0.01, 0.7291, 0.1302], ["S", "4a", 0.114, 0.811, 0.7609], ["S", "4a", 0.1222, 0.4943, 0.3654], ["S", "4a", 0.1227, 0.2663, 0.0009], ["S", "4a", 0.1277, 0.9569, 0.3667], ["S", "4a", 0.2358, 0.7335, 0.1281]]}}, "values": {"volume_Å3_per_atom": 19.88, "density_g_per_cm3": 6.03, "formation_energy_eV_per_atom": -0.332, "band_gap_eV": 1.68, "least_direct_gap_eV": 1.68, "magnetic_order": "none"}, "measured": ["Measured at an unlisted temperature: a = 15.024 Å, b = 7.428 Å and c = 10.533 Å (Zeitschrift für Naturforschung B 32, 373, 1977; COD 7209375). The relaxed volume is 1.5% larger. In the measured cell, the relaxed fractional coordinates put every atom within 0.29 Å of its measured place. One Ag atom's 2 nearest Ag in the measured crystal lie at a mean of 3.09 Å, and in the relaxed one the same atoms lie at a mean of 3.23 Å. Either the calculation or the measurement may be at fault, since published coordinates are often much less sure than the cell."], "notes_on_the_results": {"notes": ["Relaxed Ag₈SiS₆: space group Pna2_1, 60 atoms in the primitive cell, 19.88 Å³ per atom, 6.03 g/cm³", "Neighbours: Ag1 has 4 S (3 at 2.50 to 2.59 and 1 at 3.29 Å) and 2 Ag at 3.01 and 3.20 Å [AgS₄, with angles of 89 to 132°; 1 more S at 3.58 Å]. Ag2 has 4 S at 2.60 to 2.68 Å and 4 Ag at 2.99 to 3.16 Å [AgS₄ tetrahedron, angles 100 to 118°]. Ag3 has 4 S at 2.56 to 2.96 Å and 4 Ag at 2.90 to 3.24 Å. Ag4 has 3 S (1 at 2.49, 1 at 2.53 and 1 at 2.88 Å, the nearest two 149° apart) and 6 Ag at 2.97 to 3.28 Å [1 more S at 3.41 Å]. Ag5 and Ag6 have 4 S (3 at 2.50 to 2.60 and 1 at 3.14 to 3.26 Å) and 4 Ag at 2.97 to 3.28 Å. Ag7 has 4 S at 2.54 to 2.84 Å and 3 Ag (1 at 2.95, 1 at 2.97 and 1 at 3.10 Å) [AgS₄, with angles of 91 to 141°]. Ag8 has 2 S at 2.43 and 2.44 Å (171° apart) and 5 Ag at 2.90 to 3.25 Å. Si has 4 S at 2.12 to 2.15 Å [SiS₄ tetrahedron]. S1 and S5 have 1 Si at 2.13 to 2.15 Å and 4 Ag at 2.44 to 2.88 Å. S2 has 8 Ag (5 at 2.43 to 2.68 and 3 at 3.14 to 3.29 Å). S3 has 1 Si at 2.14 Å and 4 Ag (3 at 2.53 to 2.62 and 1 at 2.96 Å). S4 has 6 Ag at 2.50 to 2.60 Å. S6 has 1 Si at 2.12 Å and 3 Ag (1 at 2.50, 1 at 2.57 and 1 at 2.70 Å). The shortest Ag–Si distance is 3.65 Å.", "DFT ends in this structure both from the starting structure and from a learned potential's guess. Those two relaxations were in r²SCAN, from whose result r²SCANh went on.", "Formation energy: −0.332 eV per atom, from fcc Ag (space group Fm-3m), Si (space group Fd-3m) and orthorhombic S₈ (space group Fddd).", "Magnetism: no moments.", "r²SCAN had relaxed the crystal to 19.83 Å³ per atom.", "Band gap (r²SCANh): 1.68 eV, direct, at Γ. On this structure r²SCAN's gap is 1.08 eV, and direct."]}, "run_times": {"this_calculation": ["The learned potential PET-MAD, first guess at the structure, which DFT may not use (60 atoms): 17 s on 4 vCPUs (Intel Xeon).", "r²SCAN single point, 4 runs (60 atoms): from 45 s (36 k-points) to 53 s (32 k-points) on 16 vCPUs (AMD EPYC), summing to 3.4 min.", "r²SCAN single point (60 atoms, 4 k-points): 35 s on 4 vCPUs (AMD EPYC).", "r²SCAN relaxation, 2 runs (60 atoms): 26 s (8 k-points, 5 steps) and 82 s (12 k-points, 7 steps) on 16 vCPUs.", "r²SCANh relaxation (60 atoms, 4 k-points, 6 steps): 3.8 min on 32 vCPUs (Intel Xeon).", "r²SCAN single point with band energies, 2 runs (60 atoms, 12 k-points): 40 s (bands at 4 k-points) and 1.7 min (bands at 28 k-points) on 16 vCPUs.", "r²SCANh single point (60 atoms, 4 k-points): 42 s on 32 vCPUs (AMD EPYC).", "Together these used 4.4 vCPU-hours."]}}